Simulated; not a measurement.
{"formula": "V(SO4)2", "space_group": "P1", "property": "refractive index and optical absorption", "method": {"name": "r²SCAN+U by independent particles, moved to HSE06's gap, without excitons, local fields, phonons or spin–orbit coupling", "program": "dft", "known_error": "We have no test on magnets, and in our tests on 54 other crystals with direct gaps over 1.2 eV, it missed the refractive index measured below the gap by 3% on average."}, "notes": ["HSE06 can hold up moments and open a false gap in a compound that is really a metal, as many with one d electron or a mixed valence are.", "The onsets share the error of HSE06's gap. In our tests on seven magnetic oxides of Ti or V, HSE06's gap was 0.9 to 2.2 eV wider than the measured one.", "Coordinates of k are in the reciprocal axes of the conventional cell.", "The remaining notes are on the crystal's structure and ground state.", "r²SCAN+U can choose the wrong magnetic order, or give one to a crystal that really has none.", "A U can give moments to a compound with one d electron that really has none, as it does the metal SrVO₃, and VO₂, whose ions really pair.", "With a U, an order of the d orbitals can distort a crystal far more than it really does."], "caution": "Some of these results are doubtful; see the notes after them.", "structure": {"cell": {"a": 8.161, "b": 8.216, "c": 8.699, "alpha": 117.21, "beta": 90.6, "gamma": 119.67}, "sites": [["V", "1a", 0, 0, 0], ["V", "1a", 0.1926, 0.4248, 0.6232], ["V", "1a", 0.4939, 0.9918, 0.4883], ["S", "1a", 0.1074, 0.4914, 0.3037], ["S", "1a", 0.3066, 0.2103, 0.8011], ["S", "1a", 0.3687, 0.1959, 0.3062], ["S", "1a", 0.5879, 0.9146, 0.8116], ["S", "1a", 0.8207, 0.9457, 0.3181], ["S", "1a", 0.8854, 0.5031, 0.818], ["O", "1a", 0.0828, 0.5624, 0.7806], ["O", "1a", 0.1383, 0.3233, 0.1671], ["O", "1a", 0.1564, 0.055, 0.8521], ["O", "1a", 0.1916, 0.0081, 0.1381], ["O", "1a", 0.1973, 0.2925, 0.7522], ["O", "1a", 0.2001, 0.5433, 0.4879], ["O", "1a", 0.2446, 0.7014, 0.3137], ["O", "1a", 0.2897, 0.2608, 0.4588], ["O", "1a", 0.322, 0.0609, 0.6314], ["O", "1a", 0.4491, 0.0789, 0.3386], ["O", "1a", 0.474, 0.6772, 0.7536], ["O", "1a", 0.4859, 0.3873, 0.9435], ["O", "1a", 0.5126, 0.37, 0.2885], ["O", "1a", 0.5255, 0.0385, 0.9382], ["O", "1a", 0.5589, 0.9151, 0.6351], ["O", "1a", 0.6109, 0.8628, 0.3151], ["O", "1a", 0.722, 0.3041, 0.6504], ["O", "1a", 0.8004, 0.0025, 0.8658], ["O", "1a", 0.8334, 0.9501, 0.1457], ["O", "1a", 0.8674, 0.6859, 0.8388], ["O", "1a", 0.8847, 0.484, 0.9718], ["O", "1a", 0.8868, 0.8229, 0.3344], ["O", "1a", 0.9074, 0.4221, 0.2791], ["O", "1a", 0.9323, 0.184, 0.469]], "relaxed_in": "r²SCAN+U (U = 1 eV on V)", "starting_structure": "a calculated one from the Materials Project"}, "values": {"refractive_index_at_long_wavelengths": 1.9, "electronic_permittivity": 3.6, "refractive_index_at_589_nm": 2.02, "refractive_index_at_589_nm_by_polarisation": {"at 65° from b": 1.92, "at 27° from a": 1.98, "at 17° from c": 2.15}, "birefringence_at_long_wavelengths": 0.167, "birefringence_at_589_nm": 0.226, "abbe_number": null, "onset_of_direct_absorption_at_1_per_μm_eV": 2.43, "onset_above_band_gap_eV": 0.05, "onset_of_direct_absorption_at_10_per_μm_eV": 3.31, "direct_absorption_at_589_nm_per_μm": 0, "efficiency_of_an_ideal_solar_cell_0.5_μm_thick_by_direct_absorption_percent": 12.7}, "ground_state": {"method": "r²SCAN+U", "program": "dft", "energy_above_hull_meV_per_atom": 18, "magnetic_order": "ferromagnetic", "kind_of_order_is_decided_in_this_method": false}, "notes_on_the_results": {"notes": ["Every transition is moved up by 1.52 eV, which makes the least direct gap 2.42 eV, as in HSE06. The band gap in HSE06 is 2.38 eV, and without phonons nothing is absorbed between the two.", "The transition across r²SCAN+U's least direct gap, at a point near k = (−0.01, 0.15, 0.06), is weak: its Kane energy 2|p|²/m is 0.01 eV, as a mean over polarisations. No transition at that point up to 3.0 eV higher has a mean Kane energy of 1 eV.", "The polarisations' onsets lie close together: their spread, from where one reaches 1 per μm to where all do, is 0.07 eV.", "Up to 9 eV, the mean ε₂, smoothed, has peaks of 2.9 at 3.8 eV, 2.8 at 4.7 eV, 2.0 at 5.5 eV and 1.9 at 7.7 eV.", "The mean index rises by 0.0712 from 656 to 486 nm, for an Abbe number of 14.3, which doesn't count, since the crystal absorbs at or near those wavelengths.", "Sunlight (AM1.5G) offers 7.8 mA/cm² above the band gap of 2.38 eV, of which a film 500 nm thick on a mirror, with no reflection at its front, absorbs 6.7. With only the radiative loss of a perfect absorber with that gap, a film's efficiency would be 12.7%. That is as uncertain as the absorption near the edge.", "The shift exceeds the gap that it corrects, so the strength of the absorption near the edge is uncertain. Where that absorption is strong, the index is uncertain too, even at long wavelengths. In a magnet one shift for all transitions is crude, and those within an ion's own shell, which colour many such crystals, are missing.", "The remaining notes are on the crystal's structure and ground state.", "The crystal's relaxation began in space group R3 with 33 atoms in the primitive cell, and didn't keep that symmetry.", "The crystal lies 18 meV per atom above another structure of this formula, one from the Materials Project in space group Pbca.", "The magnetic order is undecided, since the lowest states are too close to rank with confidence.", "The gap depends on the order: in r²SCAN+U and on the same k-points, another state, with opposed spins and no net moment, has a gap that is 0.11 eV wider."]}, "run_times": {"this_property": ["HSE06 single point with band energies (33 atoms, 3×3×3 k-mesh, bands at 9 k-points, spin-polarised): 2.5 min on 32 vCPUs (AMD EPYC).", "r²SCAN+U single point with independent-particle optics, 2 runs (33 atoms, 120 k-points, spin-polarised): 4.5 min (1 k-point for the optics, 57 empty bands) and 31 min (109 empty bands) on 16 vCPUs (AMD EPYC).", "Together these used 11 vCPU-hours."]}}